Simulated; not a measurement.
{"formula": "ZnScInSe3", "space_group": "Cmcm", "property": "orbital make-up of the electronic states", "method": {"name": "r²SCAN+rVV10, with Löwdin's projections of the states", "program": "our DFT code", "known_error": "In our tests on 61 crystals, our DFT code and VASP agreed within 0.05 eV on a centre and 1 point on a share nine times in ten, but another choice of orbitals often changes a share by 10 to 60% of itself, and typically moves a centre by 0.1 eV, or by 0.3 for an early metal's d and 0.7 for a metal's p."}, "notes": ["Our DFT code projects the states on free atoms' orbitals, made orthogonal by Löwdin's method, and our own script averages over energy, so counts and shares are approximate.", "A shell's centre is the mean energy of the middle 80% of its filled states, over all its element's atoms, and its marks are the means around their 10% and 90% points. Its count includes its share of the bonds, so a formally empty shell has one too.", "In our tests against measurement (in arXiv:1505.05245 and arXiv:2007.11150), r²SCAN put the d states of Zn and Cd 1.6 to 3.2 eV too high.", "Energies are from the valence-band top, and states are counted down to −17 eV. A shell may have gaps between its marks, so its centre is a mean and needn't be a level. Weight in a distant band can pull a mark far out, and the centre too.", "The shares of the highest filled and the lowest empty state are means over any states that are degenerate with them. Those within 0.3 eV can differ, since a flatter band nearby can outweigh that state.", "The rest of the states lies in shells that aren't named, such as most elements' outer s, or in no orbital, as between the atoms. Most metals' empty p shells aren't projected on, so their neighbours' counts and shares take in part of that weight.", "The d shell of Sc is wide enough to take in part of the neighbours' states, so its weight in the filled states can be too high.", "These states are calculated without spin–orbit coupling, which would split In 5p and Se 4p.", "The remaining notes are on the crystal's structure and ground state.", "The gap in r²SCAN+rVV10 is typically 20 to 30% too narrow, by our tests."], "values": {"filled_shells": {"Zn 3d": {"electrons_per_atom": 10.0, "centre_eV": -7.35, "lower_mark_eV": -7.5, "upper_mark_eV": -7.0}, "Sc 3d": {"electrons_per_atom": 1.7, "centre_eV": null, "lower_mark_eV": null, "upper_mark_eV": -1.3}, "In 5s": {"electrons_per_atom": 1.9, "centre_eV": -3.23, "lower_mark_eV": -5.8, "upper_mark_eV": -0.8}, "In 5p": {"electrons_per_atom": 1.0, "centre_eV": null, "lower_mark_eV": null, "upper_mark_eV": -2.0}, "Se 4p": {"electrons_per_atom": 4.8, "centre_eV": -2.9, "lower_mark_eV": -5.3, "upper_mark_eV": -1.3}}, "shares_within_0.3_eV_of_the_valence_band_top_percent": {"Se 4p": 63, "In 5s": 28, "Sc 3d": 3, "In 5p": 1, "Zn 3d": 1, "the rest": 4}, "shares_within_0.3_eV_of_the_conduction_band_bottom_percent": {"Sc 3d": 74, "In 5p": 12, "Se 4p": 6, "the rest": 7}, "shares_of_the_highest_filled_state_percent": {"Se 4p": 62, "In 5s": 31, "the rest": 6}, "shares_of_the_lowest_empty_state_percent": {"Sc 3d": 56, "In 5p": 28, "Se 4p": 7, "the rest": 9}}, "structure": {"cell": {"a": 3.919, "b": 14.25, "c": 10.356}, "sites": [["Zn", "4c", 0, 0.4607, 0.25], ["Sc", "4a", 0, 0, 0], ["In", "4c", 0, 0.7494, 0.25], ["Se", "4c", 0, 0.0669, 0.25], ["Se", "8f", 0, 0.3718, 0.0517]], "relaxed_in": "r²SCAN+rVV10", "starting_structure": "a calculated one from the Open Quantum Materials Database"}, "ground_state": {"method": "r²SCAN+rVV10", "program": "our DFT code", "energy_above_hull_meV_per_atom": 64, "magnetic_order": "none"}, "notes_on_the_results": {"notes": ["Part of Sc 3d lies far down, among the s bands, which pull its lower mark down to −9.1 eV, and can pull its centre too, which comes out at −2.99 eV, so neither is given as a value.", "Part of In 5p lies far down, among the s bands, which pull its lower mark down to −13.3 eV, and can pull its centre too, which comes out at −5.30 eV, so neither is given as a value."]}, "run_times": {"this_property": ["Our DFT code, r²SCAN+rVV10 single point with density of states (12 atoms, 147 k-points, 1,350-point k-mesh for the density of states): 36 s on 16 vCPUs (AMD EPYC)."]}}